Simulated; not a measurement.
{"step": "Mo(Cp)* + O* → Mo(cyclo[CCHCHCHCH])* + OH*", "abbreviations": {"Cp": "cyclopentadienyl, C5H5"}, "face": "Mo(321)", "about": "Part of a network of reactions for the thermal atomic layer deposition of Mo on itself. The slab was cut from the crystal at rev-vdW-DF2's lattice (a = 3.149 Å), and is 8.2 Å thick, with its lowest 45% of atoms held. It has narrow (110) terraces, between close-packed steps. In rev-vdW-DF2's tests of this slab with Cl, CO and an adatom, a finer k-mesh than the energies' moved an energy of adsorption by up to 0.02 eV (0.9%), a wider cell (where the site was the same) by 0.010 eV (0.5%), and more held layers by 0.007 eV (0.4%), where the percentages are of those energies' mean size.", "method": "Plane-wave PAW DFT in our DFT code. rev-vdW-DF2 made the structures and vibrations, from starts that learned potentials proposed, and r²SCAN+rVV10, optB88-vdW and RPBE are single points on those structures. optB88-vdW is close kin to rev-vdW-DF2, so their agreement shows little, and RPBE has no dispersion, so it binds large fragments too weakly. A star marks what is adsorbed. Each fragment is alone in its cell on a clean face, where a film that grows is crowded and rough. Energies are electronic, with no zero-point energy unless they say so. The slab is Mo66, with its lowest 30 atoms held, in a cell of 1.11 nm² by 25 Å, with a dipole correction. Its k-mesh is 2×2 shifted for structures and 3×3 for energies, which are extrapolated from a Gaussian smearing of 0.2 eV. Each energy had a search for lower electronic states. rev-vdW-DF2's also tested for a magnet, and the other methods have spin only where it found one. Wavenumbers are with the slab held still, so by the reduced mass the stretch of a bond to one of its atoms is too low, by up to about half where that atom is much the lighter. Reactants and products are each at their lowest found, and apart, from runs that aren't among those timed here. Atoms count as bonded within 1.22 times the sum of their covalent radii plus 0.1 Å, and hollows of different stacking aren't told apart.", "search": "The learned potential PET-MAD began 18 scans and 40 guesses with the bonds half made, and refined the lowest, which it also tried at 24 other places. Another learned potential climbed from 32 copies of the lowest tops. DFT tried 2 of the lowest paths, and a lower one may exist. Moves between sites and conformers are taken to be faster than the step. One calculator jumped between all these structures, which is the likely cause of any warning on its trajectory's energy.", "known_errors": ["Against 15 barriers of small molecules on Ru, Rh, Ir and NiAl, derived from measurements (three are those of functionals that match molecular beams, one of them RPBE), the mean absolute error was 0.41 eV (46% of the mean size) in rev-vdW-DF2, 0.50 (55%) in r²SCAN+rVV10, 0.35 (39%) in optB88-vdW and 0.16 (18%) in RPBE. On average rev-vdW-DF2 put the 7 from the gas 0.56 eV (77%) too low, the 5 splittings on the surface 0.29 eV (31%) too low and the 3 recombinations 0.28 eV (22%) too high. In rev-vdW-DF2, 29 differences between them of over 0.2 eV (0.87 on average) were 58% off, and 86% had the right sign. So rev-vdW-DF2 missed our pass mark (0.2 eV and 25%, with differences under 50% off and 85% right in sign). RPBE met it. Trends between faces are barely tested. No measured case had a halogen, a precursor or a large ligand, or was on Mo or a silicide.", "In all 26 whole reactions that were checked against tabulated enthalpies (of metal halides, carbonyls and RuO₄), all four methods put the way from the gaseous precursor to the film too far uphill, by a mean 1.6 to 1.9 eV a molecule (47% to 57% of the mean size). Their spread doesn't show this error, and how it's shared among the steps is unknown.", "A random 162 steps were searched again on PET-MAD alone, about three times as hard and from another seed. In rev-vdW-DF2 its top was over 0.1 eV lower (about 14% of a typical barrier) in 24, and that much higher in 11. Only 10 of the lower ones were converged saddles that lead to the products, and those were at most 0.5 eV lower.", "As a test of the program alone, VASP made r²SCAN+rVV10 single points on the same structures for 1099 steps of smaller fragments without spin. Its barriers differed from our DFT code's by a mean 0.004 eV (0.6% of their mean size), and by at most 0.03."], "outcome": "The top is a saddle that was converged on DFT's forces, with a negative curvature along its mode. DFT relaxations from its two sides gave the structures before and after it. Those could stop at 0.05 eV/Å, so either may be a shelf and no true minimum.", "top_above_the_reactants_eV": {"rev-vdW-DF2": 1.2, "r²SCAN+rVV10": 1.24, "optB88-vdW": 1.25, "RPBE": 1.26, "range": "0.06 eV, 5% of their mean size (0.05 eV without RPBE)"}, "reaction_energy_eV": {"rev-vdW-DF2": 0.26, "r²SCAN+rVV10": 0.27, "optB88-vdW": 0.23, "RPBE": 0.12, "range": "0.15 eV, 68% of their mean size (0.04 eV without RPBE)", "signs": "agree"}, "rates": {"about": "By transition-state theory, at kT/h over the highest in free energy of the top and the two sides, with no tunnelling, diffusion or count of equivalent paths. Where two fragments meet, a constant is per site, and is to be multiplied by both coverages. The adsorbate's atoms vibrate harmonically on a rigid slab, with imaginary modes and those under 50 cm⁻¹ raised to that, which understates the entropy of what is loosely bound.", "°C": [200, 300, 400], "forward": {"rev-vdW-DF2_zero_point_change_to_the_top_eV": -0.11, "rev-vdW-DF2_prefactor_over_the_top_at_300_°C_per_s": "8.5e+12", "log10_rate_constant_per_s": {"rev-vdW-DF2": [1.3, 3.4, 4.9], "r²SCAN+rVV10": [0.9, 3.0, 4.5], "optB88-vdW": [0.8, 2.9, 4.5], "RPBE": [0.6, 2.8, 4.4], "range": [0.7, 0.6, 0.5], "range_without_RPBE": [0.5, 0.5, 0.4]}}, "backward": {"rev-vdW-DF2_zero_point_change_to_the_top_eV": -0.11, "rev-vdW-DF2_prefactor_over_the_top_at_300_°C_per_s": "3.0e+12", "log10_rate_constant_per_s": {"rev-vdW-DF2": [3.7, 5.2, 6.3], "r²SCAN+rVV10": [3.4, 5.0, 6.1], "optB88-vdW": [2.9, 4.5, 5.7], "RPBE": [1.6, 3.5, 4.8], "range": [2.1, 1.7, 1.5], "range_without_RPBE": [0.8, 0.7, 0.6]}}}, "in_rev-vdW-DF2": {"apart": {"Mo(Cp)*": "Mo to 6 Mo; C to 1 Mo (×2); C to 3 Mo (×2); H to 1 Mo (×2)", "O*": "O to 3 Mo", "Mo(cyclo[CCHCHCHCH])*": "Mo to 6 Mo; C to 3 Mo (×2); H to 1 Mo; C to 1 Mo (×2)", "OH*": "O to 2 Mo"}, "along_the_path": {"before": {"eV_against_the_top_on_the_structures_mesh": -1.11, "parting_C6–H7_Å": 1.13, "forming_H7–O12_Å": 2.37, "bonded": "Mo to 6 Mo; C to 1 Mo (×2); C to 3 Mo (×2); H to 1 Mo (×2); O to 3 Mo"}, "top": {"eV_against_the_top_on_the_structures_mesh": 0.0, "parting_C6–H7_Å": 1.5, "forming_H7–O12_Å": 1.26, "bonded": "Mo to 6 Mo; C to 1 Mo (×2); C to 3 Mo (×2); H to 1 Mo (×2); O to 3 Mo"}, "after": {"eV_against_the_top_on_the_structures_mesh": -0.91, "parting_C6–H7_Å": 3.79, "forming_H7–O12_Å": 0.97, "bonded": "Mo to 6 Mo; C to 1 Mo (×2); C to 3 Mo (×2); H to 1 Mo; O to 2 Mo"}}, "at_the_top": {"bonds_to_the_slab_Å": {"Mo1–Mo(s)": [2.45, 2.65, 2.69, 2.88, 2.89, 2.99], "C2–Mo(s)": [2.27], "C4–Mo(s)": [2.39, 2.43, 2.48], "H5–Mo(s)": [2.15], "C6–Mo(s)": [2.24, 2.37, 2.5], "H7–Mo(s)": [1.99], "C8–Mo(s)": [2.34], "O12–Mo(s)": [2.09, 2.13, 2.25]}, "own_bonds_Å": {"Mo1–C2": 2.6, "C2–C4": 1.51, "C4–C6": 1.54, "Mo1–C8": 2.56, "C6–C8": 1.5, "Mo1–C10": 2.21, "C2–C10": 1.45, "C8–C10": 1.45}, "bader_charge_e": -1.95, "bader_charges_e": {"Mo1": 0.28, "C2": -0.26, "C4": -0.37, "C6": -0.58, "C8": -0.23, "C10": -0.21, "O12": -1.12}, "work_function_eV": {"clean": 4.45, "with_it": 4.06}, "d_band_centre_of_the_bonded_atoms_when_clean_eV": -0.19, "largest_move_of_a_slab_atom_Å": 0.18, "wavenumbers_cm-1": "1478i 115 123 166 190 235 240 263 268 321 352 385 477 528 539 634 695 704 770 822 846 866 934 996 1011 1035 1075 1140 1213 1279 1298 1406 2579 2973 3032 3066", "structure_Å": "Mo1 0.00 0.00 0.74; C2 -2.20 0.74 1.90; H3 -2.84 0.12 2.55; C4 -2.83 1.81 1.03; H5 -3.73 2.29 1.51; C6 -1.72 2.84 0.78; H7 -1.42 4.23 1.27; C8 -0.56 2.35 1.59; H9 0.20 3.04 1.99; C10 -0.91 1.18 2.36; H11 -0.50 0.97 3.35; O12 -0.67 5.24 1.15; Mo(s) 1.23 -1.64 -1.44; Mo(s) -0.83 0.21 -1.56; Mo(s) 0.15 2.53 -0.64; Mo(s) 2.15 0.74 -0.70; Mo(s) -0.83 -2.42 0.04; Mo(s) -2.77 -0.47 0.06; Mo(s) -2.78 2.14 -1.37; Mo(s) -4.93 1.33 0.00; Mo(s) -1.86 4.58 -0.64; Mo(s) -0.92 7.00 0.05; Mo(s) 1.12 4.93 0.02"}}, "run_times": ["a search for a fragment's poses with the learned potential PET-MAD (77 atoms): 574 s on 16 vCPUs (AMD EPYC).", "a search for a step's saddles with the learned potential PET-MAD (78 atoms): 705 s on 16 vCPUs (AMD EPYC).", "rev-vdW-DF2 search for a saddle and its ends in our DFT code, with the learned potential PET-MAD choosing the steps (78 atoms): 1,432 s on 16 vCPUs (Intel Xeon).", "rev-vdW-DF2 relaxation of a slab in our DFT code (66 atoms): 29 s on 16 vCPUs (AMD EPYC).", "rev-vdW-DF2 single point on a slab in our DFT code, with a search for lower electronic states, 3 runs (66 to 78 atoms): 16 to 367 s each on 16 vCPUs (AMD EPYC).", "r²SCAN+rVV10 single point on a slab in our DFT code, with a search for lower electronic states, 2 runs (66 to 78 atoms): 117 to 136 s each on 16 vCPUs (AMD EPYC).", "optB88-vdW single point on a slab in our DFT code, with a search for lower electronic states, 2 runs (66 to 78 atoms): 36 to 58 s each on 16 vCPUs (AMD EPYC).", "RPBE single point on a slab in our DFT code, with a search for lower electronic states, 2 runs (66 to 78 atoms): 34 to 62 s each on 16 vCPUs (AMD EPYC).", "searches for saddles and their ends with a learned potential, and not DFT (78 atoms): 19 s on one shared H100.", "rev-vdW-DF2 force constants of an adsorbate by finite differences in our DFT code, 2 runs (78 atoms): 496 to 572 s each on 16 vCPUs (AMD EPYC)."]}